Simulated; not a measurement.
{"material": "In(101) on Al-ended LiAlO₂(101) (γ-LiAlO₂ structure)", "family": "metal films on oxides and halides", "design": {"metal": "In(101)", "substrate": "LiAlO2(101):Al"}, "interface": "In(101) on Al-ended LiAlO₂(101) (γ-LiAlO₂ structure)", "metal_structure": "body-centred tetragonal", "model": "A clean film on a clean face, at 0 K. It is strained to a common cell with at least six of its atoms to a layer, and never to a smaller one or a multiple of that, even where the two lattices match, so it usually meets the face at many different sites. The work of adhesion is the work to part them, or twice the metal's surface energy if that is less. The contact angle follows from it by the Young–Dupré equation.", "method": "r²SCAN+rVV10 with PAW at 450 eV, in the DFT code. The learned potential PET-MAD searched for the face's reconstruction and the film's placing, and DFT relaxed the lowest that it found, with the ceramic's lower half held and the film's outer layers rigid. There is no dipole correction. Each material's crystal and surface energy, and an insulator's band edges, were calculated once beforehand, and aren't among this design's timed runs.", "check_against_measurements": {"summary": "The work of adhesion was compared with published wetting, mostly read at second hand (Harding 1970, Ogino 1973, Li 1992, Gladkikh 2015, and others). Nearly all is of liquid drops, whose works were divided by 0.78, the median ratio of the liquids' measured tensions to the calculated surface energies. On 46 pairs, changes were 0.73 J/m² off, against 0.84 for predicting none, but changes of substrate alone were no better than predicting none, and Fe, Co and Ni on silica came out about 1 J/m² too low. So the least change is supported only for a change of metal. A single contact angle, fitted to all pairs, does better, at 0.60. Pairs that reacted in the laboratory were left out, though some are allowed here, such as Ti on MgO. The angle was not scored, and the height and the barrier are unchecked. Three pairs that were found later, on Y₂O₃ and BaTiO₃, were missed by 0.4 to 0.6 J/m², and leave those figures nearly as they are. Only 16 of the listed crystals were compared, so the rest are unchecked, as are films of Sb, Bi and compounds.", "properties": {"work of adhesion": {"bar": "missed, with an error in a change of 0.73 J/m² where at most 0.45 was allowed, and 73% of signs right where 80% were needed", "least_change_taken_as_resolved": "0.8 J/m²"}}, "failed": {"a work of adhesion's change between two substrates": "an error in a change of 0.68 J/m², against a bar of 0.45 and 0.60 for predicting no change"}}, "warnings": ["This face's ending names its highest atoms, or an ionic crystal's highest cation, which needn't make up its whole outer plane."], "caution": "Some of these results are doubtful; see the notes after them.", "work_of_adhesion_J_per_m2": 0.89, "work_to_part_J_per_m2": 0.89, "work_to_part_before_sides_relax_J_per_m2": 1.55, "work_to_part_by_PET_MAD_J_per_m2": 0.68, "contact_angle_degrees": 44, "metal_surface_energy_J_per_m2": 0.52, "ceramic_surface_energy_mean_of_both_faces_J_per_m2": 1.73, "first_layer_above_highest_ceramic_atom_angstrom": 1.96, "first_layer_to_nearest_ceramic_atom": {"In–O": {"least_angstrom": 2.24, "mean_angstrom": 3.0}, "In–Al": {"least_angstrom": 2.78, "mean_angstrom": 3.17}, "In–Li": {"least_angstrom": 4.15, "mean_angstrom": 4.83}}, "in_the_top_angstrom_of_a_cell_of_the_bare_face": "3 O and 1 Al", "area_angstrom2": 83.1, "film_principal_strains": [0.0285, -0.0548], "angle_as_laid_between_film_shortest_in_plane_bond_and_face_shortest_repeat_degrees": 57.5, "k_mesh": [3, 3, 1], "electron_barrier_with_HSE06_edges_eV": 2.89, "ceramic_HSE06_gap_on_its_mesh_eV": 6.59, "barrier_range_over_the_middle_atoms_eV": 0.39, "barrier_definition": "The bulk's HSE06 conduction edge, lined up on the electrostatic potential at the slab's middle atoms, less the slab's r²SCAN+rVV10 Fermi level. The range is the span of those atoms' line-ups. That span is between single sites of a thin, relaxed slab, and isn't the mean's error. In 173 test designs the innermost atoms alone moved the mean by at most about 0.25 eV.", "bulk_HSE06_and_r2SCAN_edges_seconds_on_16_CPUs": 29, "crystals": ["LiAlO₂ is indexed in P41212, with a = 5.143 Å, c = 6.233 Å, as DFT relaxed it. It started from the Crystallography Open Database's entry 4002659, which PET-MAD relaxed first."], "structure_relaxed_by_PET_MAD": {"cell_angstrom": [[8.081, -5.143, 0.0], [8.081, 5.143, 0.0], [0.0, 0.0, 33.216]], "elements": ["O", "O", "Al", "Al", "O", "O", "O", "O", "Al", "Al", "Al", "Al", "O", "O", "O", "O", "Al", "Al", "O", "O", "Li", "Li", "O", "O", "Li", "Li", "Li", "Li", "O", "O", "Li", "Li", "O", "O", "Al", "Al", "O", "O", "O", "O", "Al", "Al", "Al", "Al", "O", "O", "O", "O", "Al", "Al", "O", "O", "Li", "Li", "O", "O", "Li", "Li", "Li", "Li", "O", "O", "Li", "Li", "O", "O", "Al", "Al", "O", "O", "O", "O", "Al", "Al", "Al", "Al", "O", "O", "O", "O", "Al", "Al", "O", "O", "Li", "Li", "O", "O", "Li", "Li", "Li", "Li", "O", "O", "Li", "Li", "In", "In", "In", "In", "In", "In", "In", "In", "In", "In", "In", "In", "In", "In", "In", "In", "In", "In", "In", "In", "In", "In", "In", "In", "In", "In", "In", "In", "In", "In", "In", "In", "In", "In", "In", "In"], "positions_angstrom": [[11.15, -1.526, 17.219], [3.178, -1.398, 17.231], [9.562, -0.884, 16.956], [1.558, -0.84, 16.974], [9.601, -4.251, 16.775], [9.456, 0.837, 16.811], [13.802, -0.844, 16.465], [5.79, -0.895, 16.29], [5.933, 0.821, 16.32], [14.026, 0.898, 16.305], [12.352, -1.715, 15.945], [4.306, -1.72, 15.914], [4.548, 1.719, 15.836], [12.627, 1.714, 15.753], [8.797, -1.714, 15.639], [8.848, 3.443, 15.685], [8.839, -3.463, 15.405], [8.828, 1.698, 15.419], [7.202, 1.133, 15.153], [7.24, -4.116, 15.131], [7.184, 4.131, 14.982], [7.166, -0.991, 14.934], [11.776, -1.073, 14.42], [3.667, -1.081, 14.401], [3.519, 0.934, 14.433], [11.596, 0.939, 14.403], [10.007, -1.622, 13.919], [10.006, 3.525, 13.919], [9.82, -3.623, 13.949], [9.805, 1.507, 13.964], [6.354, 1.625, 13.454], [6.357, -3.531, 13.442], [6.346, 3.653, 13.283], [6.338, -1.495, 13.263], [12.799, -0.9, 12.987], [4.709, -0.899, 12.986], [4.71, 0.854, 12.786], [12.791, 0.848, 12.777], [9.032, -0.847, 12.458], [9.033, 4.295, 12.46], [9.246, -4.236, 12.4], [9.244, 0.907, 12.401], [7.551, 3.476, 11.996], [7.551, -1.671, 11.991], [7.757, 1.723, 11.965], [7.758, -3.424, 11.962], [12.082, -1.719, 11.616], [4.0, -1.718, 11.608], [4.003, 1.671, 11.402], [12.084, 1.671, 11.402], [2.381, 1.067, 11.124], [10.462, 1.067, 11.124], [10.429, -0.959, 10.96], [2.348, -0.959, 10.96], [6.989, 4.062, 10.438], [6.989, -1.081, 10.438], [6.842, 0.983, 10.406], [6.842, -4.16, 10.406], [13.261, -1.602, 9.969], [5.18, -1.602, 9.969], [5.033, 1.492, 9.987], [13.114, 1.492, 9.987], [9.677, -3.51, 9.478], [9.677, 1.633, 9.478], [9.645, -1.52, 9.306], [9.645, 3.623, 9.306], [8.032, 4.252, 9.026], [8.032, -0.891, 9.026], [8.052, 0.87, 8.824], [8.052, -4.273, 8.824], [12.321, -0.852, 8.418], [4.24, -0.852, 8.418], [4.511, 0.915, 8.41], [12.592, 0.915, 8.41], [10.822, -1.69, 7.976], [2.741, -1.69, 7.976], [3.009, 1.705, 7.983], [11.09, 1.705, 7.983], [7.33, 3.477, 7.586], [7.33, -1.665, 7.586], [7.399, 1.695, 7.369], [7.399, -3.447, 7.369], [5.776, 1.044, 7.212], [13.856, 1.044, 7.212], [13.758, -0.898, 7.146], [5.678, -0.898, 7.146], [10.137, -1.148, 6.477], [2.056, -1.148, 6.477], [2.047, 0.66, 6.793], [10.128, 0.66, 6.793], [9.584, -2.562, 5.5], [9.584, 2.581, 5.5], [8.494, -3.87, 6.081], [8.494, 1.273, 6.081], [8.352, 4.554, 6.254], [8.352, -0.589, 6.254], [17.138, -3.683, 18.969], [13.805, -0.972, 18.868], [14.117, -3.857, 19.183], [19.93, -4.111, 19.882], [10.833, -3.349, 18.541], [20.285, -1.05, 19.228], [16.79, -6.621, 19.739], [16.721, -0.788, 19.66], [22.746, -3.1, 18.756], [18.066, -4.274, 22.338], [15.668, -2.272, 22.135], [15.31, -5.709, 22.179], [12.871, -0.732, 22.269], [12.958, -3.837, 21.974], [20.883, -2.46, 22.299], [10.207, -2.494, 22.156], [18.494, -0.557, 22.092], [15.522, 1.168, 21.873], [18.859, -3.178, 25.017], [16.165, -1.464, 25.017], [16.165, -4.892, 25.017], [13.472, 0.251, 25.017], [13.472, -3.178, 25.017], [21.552, -1.464, 25.017], [10.778, -1.464, 25.017], [18.859, 0.251, 25.017], [16.165, 1.965, 25.017], [16.976, -3.344, 27.716], [14.282, -1.63, 27.716], [14.282, -5.058, 27.716], [19.669, -5.058, 27.716], [11.589, -3.344, 27.716], [19.669, -1.63, 27.716], [16.976, -6.773, 27.716], [16.976, 0.084, 27.716], [22.363, -3.344, 27.716]]}, "structure_relaxed_by_DFT": {"cell_angstrom": [[8.081, -5.143, 0.0], [8.081, 5.143, 0.0], [0.0, 0.0, 33.216]], "elements": ["O", "O", "Al", "Al", "O", "O", "O", "O", "Al", "Al", "Al", "Al", "O", "O", "O", "O", "Al", "Al", "O", "O", "Li", "Li", "O", "O", "Li", "Li", "Li", "Li", "O", "O", "Li", "Li", "O", "O", "Al", "Al", "O", "O", "O", "O", "Al", "Al", "Al", "Al", "O", "O", "O", "O", "Al", "Al", "O", "O", "Li", "Li", "O", "O", "Li", "Li", "Li", "Li", "O", "O", "Li", "Li", "O", "O", "Al", "Al", "O", "O", "O", "O", "Al", "Al", "Al", "Al", "O", "O", "O", "O", "Al", "Al", "O", "O", "Li", "Li", "O", "O", "Li", "Li", "Li", "Li", "O", "O", "Li", "Li", "In", "In", "In", "In", "In", "In", "In", "In", "In", "In", "In", "In", "In", "In", "In", "In", "In", "In", "In", "In", "In", "In", "In", "In", "In", "In", "In", "In", "In", "In", "In", "In", "In", "In", "In", "In"], "positions_angstrom": [[11.151, -1.513, 17.192], [3.175, -1.398, 17.233], [9.558, -0.876, 16.955], [1.559, -0.83, 16.967], [9.629, -4.243, 16.746], [9.441, 0.847, 16.824], [13.796, -0.843, 16.458], [5.789, -0.899, 16.27], [5.928, 0.818, 16.32], [14.03, 0.905, 16.32], [12.35, -1.711, 15.921], [4.302, -1.722, 15.914], [4.543, 1.72, 15.831], [12.628, 1.711, 15.754], [8.802, -1.702, 15.627], [8.848, 3.448, 15.681], [8.839, -3.454, 15.395], [8.82, 1.7, 15.422], [7.198, 1.131, 15.149], [7.24, -4.116, 15.135], [7.176, 4.141, 14.986], [7.161, -0.98, 14.93], [11.772, -1.069, 14.404], [3.66, -1.079, 14.403], [3.509, 0.932, 14.437], [11.599, 0.947, 14.4], [10.002, -1.616, 13.912], [9.998, 3.524, 13.922], [9.818, -3.612, 13.937], [9.801, 1.507, 13.968], [6.351, 1.624, 13.454], [6.355, -3.528, 13.453], [6.344, 3.654, 13.281], [6.334, -1.496, 13.259], [12.8, -0.897, 12.978], [4.704, -0.898, 12.988], [4.708, 0.856, 12.787], [12.794, 0.852, 12.776], [9.033, -0.847, 12.449], [9.035, 4.295, 12.454], [9.244, -4.235, 12.397], [9.242, 0.907, 12.403], [7.551, 3.477, 11.997], [7.549, -1.671, 11.991], [7.756, 1.724, 11.965], [7.755, -3.424, 11.959], [12.085, -1.716, 11.605], [3.998, -1.716, 11.606], [4.003, 1.671, 11.402], [12.084, 1.671, 11.402], [2.381, 1.067, 11.124], [10.462, 1.067, 11.124], [10.429, -0.959, 10.96], [2.348, -0.959, 10.96], [6.989, 4.062, 10.438], [6.989, -1.081, 10.438], [6.842, 0.983, 10.406], [6.842, -4.16, 10.406], [13.261, -1.602, 9.969], [5.18, -1.602, 9.969], [5.033, 1.492, 9.987], [13.114, 1.492, 9.987], [9.677, -3.51, 9.478], [9.677, 1.633, 9.478], [9.645, -1.52, 9.306], [9.645, 3.623, 9.306], [8.032, 4.252, 9.026], [8.032, -0.891, 9.026], [8.052, 0.87, 8.824], [8.052, -4.273, 8.824], [12.321, -0.852, 8.418], [4.24, -0.852, 8.418], [4.511, 0.915, 8.41], [12.592, 0.915, 8.41], [10.822, -1.69, 7.976], [2.741, -1.69, 7.976], [3.009, 1.705, 7.983], [11.09, 1.705, 7.983], [7.33, 3.477, 7.586], [7.33, -1.665, 7.586], [7.399, 1.695, 7.369], [7.399, -3.447, 7.369], [5.776, 1.044, 7.212], [13.856, 1.044, 7.212], [13.758, -0.898, 7.146], [5.678, -0.898, 7.146], [10.137, -1.148, 6.477], [2.056, -1.148, 6.477], [2.047, 0.66, 6.793], [10.128, 0.66, 6.793], [9.584, -2.562, 5.5], [9.584, 2.581, 5.5], [8.494, -3.87, 6.081], [8.494, 1.273, 6.081], [8.352, 4.554, 6.254], [8.352, -0.589, 6.254], [17.156, -3.633, 18.986], [13.729, -1.095, 18.849], [14.168, -3.976, 19.139], [19.927, -4.171, 19.863], [10.874, -3.341, 18.516], [20.232, -1.096, 19.269], [16.776, -6.592, 19.712], [16.649, -0.714, 19.593], [22.787, -3.231, 18.817], [18.039, -4.28, 22.321], [15.724, -2.202, 22.12], [15.249, -5.682, 22.133], [12.866, -0.718, 22.258], [12.983, -3.743, 21.925], [20.841, -2.497, 22.305], [10.173, -2.502, 22.163], [18.54, -0.497, 22.011], [15.507, 1.212, 21.801], [18.876, -3.182, 24.974], [16.182, -1.468, 24.974], [16.182, -4.896, 24.974], [13.489, 0.247, 24.974], [13.489, -3.182, 24.974], [21.57, -1.468, 24.974], [10.795, -1.468, 24.974], [18.876, 0.247, 24.974], [16.182, 1.961, 24.974], [16.993, -3.348, 27.674], [14.299, -1.634, 27.674], [14.299, -5.063, 27.674], [19.686, -5.063, 27.674], [11.606, -3.348, 27.674], [19.686, -1.634, 27.674], [16.993, -6.777, 27.674], [16.993, 0.08, 27.674], [22.38, -3.348, 27.674]]}, "notes_on_the_results": {"warnings": ["The first layer's atoms have moved sideways against one another by 0.7 Å in rms, so that layer has turned or rearranged under the rest of the film, and the results are for that structure. In PET-MAD this placing takes 0.68 J/m² to part, against a median of 0.64 for all 16."]}, "run_times": ["search of a film's placings with PET-MAD (132 atoms): 140 s on 16 vCPUs (AMD EPYC).", "r²SCAN+rVV10 relaxation of a slab, 5 runs (36 to 132 atoms): 38 to 280 s each on 16 vCPUs (AMD EPYC, Intel Xeon).", "r²SCAN+rVV10 levels of a slab (132 atoms): 273 s on 16 vCPUs (AMD EPYC)."]}